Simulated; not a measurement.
{"formula": "Y8Ni2Ru", "space_group": "C2/m", "property": "electric field gradients and quadrupole couplings", "method": {"name": "r²SCAN", "program": "our DFT code", "known_error": "In our tests on 74 crystals, none a known magnet or with a U, 83 quadrupole couplings lay typically 10% from the measured ones, but small ones can be far off, and in four salts with nearly degenerate d orbitals Fe's Mössbauer splittings were mostly 1.6 to 3 times too large."}, "notes": ["The gradients are for atoms at rest. Vzz is the tensor's principal value of largest size. A coupling is the size of eQVzz/h, for the isotope's tabulated quadrupole moment Q (Stone, IAEA, INDC(NDS)-0833, 2021). A site's number counts its element's sites in the structure's order.", "The gradient at Ni is less sure than the known error says. In our repeats of gradients over 0.3 × 10²¹ V/m² that passed our other checks, our DFT code's and VASP's sizes differed by over a quarter at 17 of 48 sites of Ni and 12 of 44 of Ir, against 4% of all others.", "The gradients are those of the magnetic state, whose order, uneven filling of the orbitals or slight distortion can give a site a gradient or an asymmetry that the structure's symmetry forbids. Where it makes a site's atoms differ, the largest is given. An NQR line leaves out the hyperfine field of that order, which would split it."], "caution": "Some of these results are doubtful; see the notes after them.", "values": {"sites": {"Y1": {"Vzz_1e21_V_per_m2": -5.86, "asymmetry": 0.92}, "Y2": {"Vzz_1e21_V_per_m2": -3.48, "asymmetry": 0.13}, "Y3": {"Vzz_1e21_V_per_m2": 1.42, "asymmetry": 0.69}, "Y4": {"Vzz_1e21_V_per_m2": 3.21, "asymmetry": 0.4}, "Ni": {"Vzz_1e21_V_per_m2": -3.23, "asymmetry": 0.53, "Vzz_axis": "along b", "isotope": "61Ni", "quadrupole_coupling_size_MHz": 12.7, "highest_NQR_line_MHz": 6.62}, "Ru": {"Vzz_1e21_V_per_m2": -3.04, "asymmetry": 0.86, "isotope": "101Ru", "quadrupole_coupling_size_MHz": 33.8, "highest_NQR_line_MHz": 9.15}}}, "structure": {"cell": {"a": 17.074, "b": 5.063, "c": 6.633, "beta": 106.21}, "sites": [["Y", "4i", 0.0909, 0, 0.4421], ["Y", "4i", 0.1703, 0, 0.9751], ["Y", "4i", 0.3002, 0, 0.6761], ["Y", "4i", 0.4624, 0, 0.2048], ["Ni", "4i", 0.3099, 0, 0.2852], ["Ru", "2a", 0, 0, 0]], "relaxed_in": "r²SCAN", "starting_structure": "a calculated one from the Alexandria database"}, "ground_state": {"method": "r²SCAN", "program": "our DFT code", "energy_above_hull_meV_per_atom": 59, "magnetic_order": "ferromagnetic"}, "notes_on_the_results": {"notes": ["By Löwdin's projections, Ni's d orbitals hold 8.85 electrons, and dxy + dx²−y² − (dxz + dyz)/2 − dz² is +0.07, with z along the axis of Vzz. These counts move charge from anions to cations, so they compare only between sites with like neighbours, and to about 0.03 electron. A positive imbalance makes Vzz more positive, but uneven p orbitals, which aren't counted, often outweigh it.", "At Y1, Y2, Y3, Y4 and Ru, a coarser mesh of k-points may change the gradient by up to a quarter, or by 0.04 × 10²¹ V/m² where it is small.", "Where the asymmetry is near 1, Vzz's sign and axis say little.", "The remaining notes are on the crystal's structure and ground state.", "DFT often gives a metal weak moments that the real one lacks, so this one's may not be real."]}, "run_times": {"this_property": ["Our DFT code, r²SCAN single point with electric field gradients, 2 runs (11 atoms, spin-polarised): 62 s (360 k-points) and 89 s (768 k-points) on 16 vCPUs (AMD EPYC).", "Our DFT code, r²SCAN single point (11 atoms, 360 k-points, spin-polarised): 66 s on 16 vCPUs (AMD EPYC).", "Together these used 58 vCPU-minutes."]}}